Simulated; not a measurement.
{"formula": "Ni5SnSb", "space_group": "P4/mmm", "property": "Mössbauer parameters", "of": {"nucleus": "119Sn"}, "method": {"name": "r²SCAN", "program": "dft", "known_error": "In our tests its isomer shifts missed 27 measured ones by 0.12 mm/s on average, and its splittings were typically a quarter off, and too large for tin(II)."}, "notes": ["The parameters are for atoms at rest. Velocities are for the γ ray of 23.87 keV. The splitting has the sign of eQVzz, for the excited level's tabulated quadrupole moment Q of −132 mb (Stone, IAEA, INDC(NDS)-0833, 2021).", "The isomer shift is against CaSnO₃ or SnO₂, from the density at the nucleus by a straight line that is fitted to the measured shifts of 27 sites. How well it ranks similar crystals hasn't been tested.", "Spin–orbit coupling is left out, which can move the gradients at and beside Sn and Sb. In our tests it moved some heavy elements' by next to nothing, and Bi's in Bi₂Se₃ by over half."], "structure": {"cell": {"a": 3.716, "c": 7.037}, "sites": [["Ni", "1a", 0, 0, 0], ["Ni", "4i", 0, 0.5, 0.2564], ["Sn", "1c", 0.5, 0.5, 0], ["Sb", "1b", 0, 0, 0.5]], "relaxed_in": "r²SCAN", "starting_structure": "a calculated one from the Open Quantum Materials Database"}, "values": {"sites": {"Sn": {"isomer_shift_mm_per_s": 1.29, "quadrupole_splitting_mm_per_s": 0.31, "Vzz_1e21_V_per_m2": -3.7, "asymmetry": 0, "Vzz_axis": "along c"}}}, "ground_state": {"method": "r²SCAN", "program": "dft", "energy_above_hull_meV_per_atom": 61, "magnetic_order": "none"}, "notes_on_the_results": {"notes": ["By Löwdin's projections, Sn's valence shell holds 1.43 s and 3.17 p electrons, of which the p orbital along the axis of Vzz holds 1.11 electrons, and the two across it 1.03 each on average. These counts move charge from anions to cations, so they compare only between sites with like neighbours, and to about 0.03 electron. In our tests an imbalance of under 0.2 electron followed the gradient poorly. In a few test crystals an s electron was worth about +3.6 mm/s of shift, and a p electron −0.4."]}, "run_times": {"this_property": ["r²SCAN single point with electric field gradients (7 atoms, 3,872 k-points): 15 s on 16 vCPUs (AMD EPYC).", "r²SCAN single point with electric field gradients (7 atoms, 1,960 k-points): 32 s on 4 vCPUs (AMD EPYC).", "r²SCAN single point (7 atoms, 968 k-points): 21 s on 4 vCPUs (AMD EPYC).", "Together these used 7.5 vCPU-minutes."]}}